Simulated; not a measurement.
{"material": "Ni₂B on 6H-SiC(0001)", "family": "contacts to silicon carbide", "design": {"semiconductor": "6H-SiC", "face": "(0001)", "contact": "Ni2B"}, "name": "Ni₂B on 6H-SiC(0001)", "semiconductor": "6H-SiC", "semiconductor_face": "(0001)", "contact": "Ni2B", "contact_structure": "relaxed from COD 1511265", "contact_space_group": "I4/mcm", "spin": "none, so any magnetic order is left out", "terminating_element": null, "segregated_element": null, "method": "Periodic cells of alternating semiconductor and contact, each with two interfaces and its own orientation of the contact, which takes the strain. The learned potential PET-MAD chose each cell's endings and arrangement. Our DFT code then relaxed all but the semiconductor's middle in r²SCAN (PAW, 480 eV). A barrier joins r²SCAN's Fermi level to the bulk's HSE06 band edges through the electrostatic potential in that middle, with spin–orbit coupling in the valence edge. It is the named face's, and the interface energy is the mean of that face's and the opposite one's. The interface energy is against the bulk semiconductor and the strained contact, whose strain energy is the learned potential's, at the chemical potentials given, which are in the middle of any range that is left free, and against the pure element for any added atoms. That with no reservoir has each cell at the potentials that favour it least, of those that the two crystals allow. A relaxation has settled once its forces are under 0.12 eV/Å and the next step promises under 0.03 eV, or once they are under 0.35 eV/Å and two steps have gained under 0.03 eV.", "check_against_measurements": {"summary": "This method failed its comparison with measurements on such contacts. Against 8 published barriers of cleanly laid or reacted contacts on bare 6H-SiC, it was 0.39 eV off (root mean square), and 0.18 eV too high on average. Seven more, on oxygen-covered 3C-SiC, were 0.71 eV too low. Over all 15, the difference between two contacts was 0.51 eV off, which is worse than the 0.41 eV of predicting none, and had the right sign in only 12 of 23 pairs that differ by 0.2 eV or more. Most compounds, and interface energies, are unchecked. The calculated gaps are 0.11 to 0.14 eV under the measured ones in Hara's thesis (Kyoto University). So these values are this method's, and aren't known to be a real contact's.", "properties": {}}, "notes": ["on this polar face the barrier is rough, as the potential's slope in the semiconductor's middle is followed in a straight line to the face", "every interface is clean and at 0 K; the search lets the outer 3 to 4 Å of each crystal mix, which for a reactive metal can take up most or all of the contact, as that may be only 11 Å thick", "the search is short and can miss the lowest arrangement, and the barriers have no image lowering or band bending", "the k-mesh is shifted to leave out the zone's centre, so states at a band's very edge aren't sampled; a negative barrier means that the Fermi level lies in the band, and its size is rough", "VASP supplied the band edges' small steps from the k-mesh to the true extrema, and the spin–orbit shift", "the search could add or remove outer atoms, so the element that meets the contact needn't be the one that usually ends this face"], "electron_barrier_eV": 1.24, "hole_barrier_eV": 1.67, "hse06_band_gap_eV": 2.91, "interface_energy_J_per_m2": 1.72, "interface_energy_with_no_reservoir_J_per_m2": 2.2, "values_are": "means over the cells", "cells_without_a_result": 0, "barrier_standard_error_eV": 0.19, "barrier_standard_error_is": "from the 0.27 eV by which such a contact's cells usually scatter", "chemical_potentials_against_the_elements_eV": {"Si": -0.36, "C": -0.36, "Ni": -0.22, "B": -0.43}, "cells": [{"contact_face": "(110)", "contact_strains_percent": [1.2, -3.4], "area_angstrom2": 57.4, "formula": "C56B32Ni71Si63", "electron_barrier_eV": 1.26, "hole_barrier_eV": 1.65, "interface_energy_J_per_m2": 1.6, "rough_electron_barrier_at_the_opposite_face_eV": 1.15, "k_mesh": [4, 4, 1], "largest_force_eV_per_angstrom": 0.062, "relaxation_settled": true, "thickest_mixed_layer_angstrom": 0.0, "contact_atoms": 103, "contact_atoms_over_3.6_angstrom_from_the_semiconductors": 72, "structure_from_the_learned_potential": {"lattice_angstrom": [[-1.538, 7.993, 0.0], [-6.153, -5.329, 0.0], [-1.074, -2.739, 37.539]], "species": ["Ni", "Ni", "Ni", "Ni", "B", "B", "B", "B", "B", "B", "B", "B", "Ni", "Ni", "Ni", "Ni", "Ni", "Ni", "Ni", "Ni", "Ni", "Ni", "Ni", "Si", "Si", "Si", "Si", "Si", "Si", "Si", "C", "C", "C", "C", "C", "C", "C", "Si", "Si", "Si", "Si", "Si", "Si", "Si", "C", "C", "C", "C", "C", "C", "C", "Si", "Si", "Si", "Si", "Si", "Si", "Si", "C", "C", "C", "C", "C", "C", "C", "Si", "Si", "Si", "Si", "Si", "Si", "Si", "C", "C", "C", "C", "C", "C", "C", "Si", "Si", "Si", "Si", "Si", "Si", "Si", "C", "C", "C", "C", "C", "C", "C", "Si", "Si", "Si", "Si", "Si", "Si", "Si", "C", "C", "C", "C", "C", "C", "C", "Si", "Si", "Si", "Si", "Si", "Si", "Si", "C", "C", "C", "C", "C", "C", "C", "Si", "Si", "Si", "Si", "Si", "Si", "Si", "C", "C", "C", "C", "C", "C", "C", "Si", "Si", "Si", "Si", "Si", "Si", "Si", "Ni", "Ni", "Ni", "Ni", "Ni", "Ni", "Ni", "Ni", "Ni", "Ni", "Ni", "Ni", "B", "B", "B", "B", "B", "B", "B", "B", "Ni", "Ni", "Ni", "Ni", "Ni", "Ni", "Ni", "Ni", "Ni", "Ni", "Ni", "Ni", "Ni", "Ni", "Ni", "Ni", "B", "B", "B", "B", "B", "B", "B", "B", "Ni", "Ni", "Ni", "Ni", "Ni", "Ni", "Ni", "Ni", "Ni", "Ni", "Ni", "Ni", "Ni", "Ni", "Ni", "Ni", "B", "B", "B", "B", "B", "B", "B", "B", "Ni", "Ni", "Ni", "Ni", "Ni", "Ni", "Ni", "Ni", "Ni", "Ni", "Ni", "Ni"], "cartesian_positions_angstrom": [[-3.125, -1.062, -13.501], [-3.862, 2.862, -13.481], [-6.183, -3.772, -13.438], [-6.983, 0.273, -13.429], [-4.639, -2.37, -12.957], [-1.606, 0.224, -12.935], [-2.76, 6.312, -12.936], [-5.034, -0.449, -12.933], [-2.323, 4.275, -12.922], [-1.958, 2.224, -12.888], [-5.802, 3.566, -12.886], [-5.432, 1.548, -12.864], [-4.228, 4.881, -12.359], [-6.537, -1.773, -12.224], [-3.568, 0.881, -12.181], [-7.339, 2.285, -12.105], [-4.768, -3.314, -11.134], [-1.392, 1.171, -11.112], [-2.644, 3.292, -11.118], [-4.974, 2.641, -11.09], [-5.782, 0.265, -11.088], [-2.217, 5.658, -11.056], [-2.988, -1.183, -10.955], [-4.332, 4.625, -9.942], [-3.268, 1.534, -9.877], [-4.81, -1.217, -9.733], [-6.534, 1.836, -9.74], [-1.148, 4.278, -9.701], [-1.28, -0.629, -9.694], [-6.282, -3.272, -9.587], [-4.568, 4.472, -7.975], [-3.117, 1.728, -7.945], [-6.193, 1.788, -7.861], [-4.625, -0.924, -7.857], [-1.514, 4.438, -7.84], [-1.523, -0.849, -7.833], [-6.162, -3.556, -7.763], [-4.622, 2.679, -7.324], [-3.054, 5.344, -7.27], [-3.093, -0.019, -7.246], [-1.576, 2.657, -7.229], [-4.585, -2.683, -7.232], [-6.144, -0.001, -7.22], [-6.158, -5.321, -7.168], [-4.601, -2.673, -5.342], [-6.149, 0.002, -5.336], [-3.084, -0.0, -5.352], [-4.615, 2.671, -5.394], [0.0, -0.001, -5.304], [-1.559, 2.659, -5.34], [-3.077, 5.333, -5.364], [-6.155, -3.549, -4.713], [-1.543, 4.443, -4.72], [-4.613, -0.892, -4.715], [-6.145, 1.779, -4.716], [-1.544, -0.89, -4.714], [-3.09, 1.775, -4.722], [-4.606, 4.437, -4.723], [-6.153, -3.553, -2.831], [-1.538, 4.441, -2.831], [-4.615, -0.888, -2.831], [-6.153, 1.776, -2.831], [-1.538, -0.888, -2.831], [-3.077, 1.776, -2.831], [-4.615, 4.441, -2.831], [-1.538, 0.888, -2.204], [-3.077, 3.553, -2.204], [-6.153, -1.776, -2.204], [-1.538, 6.217, -2.204], [-3.077, -1.776, -2.204], [-4.615, 0.888, -2.204], [-6.153, 3.553, -2.204], [-1.538, 0.888, -0.317], [-3.077, 3.553, -0.317], [-6.153, -1.776, -0.317], [-1.538, 6.217, -0.317], [-3.077, -1.776, -0.317], [-4.615, 0.888, -0.317], [-6.153, 3.553, -0.317], [-4.615, -2.664, 0.314], [-6.153, 0.0, 0.314], [-3.077, 0.0, 0.314], [-4.615, 2.664, 0.314], [0.0, 0.0, 0.314], [-1.538, 2.664, 0.314], [-3.077, 5.329, 0.314], [-4.615, -2.664, 2.206], [-6.153, 0.0, 2.206], [-3.077, 0.0, 2.206], [-4.615, 2.664, 2.206], [0.0, 0.0, 2.206], [-1.538, 2.664, 2.206], [-3.077, 5.329, 2.206], [-1.538, 0.888, 2.831], [-3.077, 3.553, 2.831], [-6.153, -1.776, 2.831], [-1.538, 6.217, 2.831], [-3.077, -1.776, 2.831], [-4.615, 0.888, 2.831], [-6.153, 3.553, 2.831], [-1.538, 0.889, 4.72], [-3.074, 3.554, 4.72], [-6.151, -1.776, 4.719], [-1.539, 6.216, 4.719], [-3.078, -1.775, 4.719], [-4.614, 0.891, 4.719], [-6.154, 3.551, 4.72], [-6.153, -3.553, 5.35], [-1.534, 4.439, 5.349], [-4.616, -0.884, 5.347], [-6.156, 1.774, 5.347], [-1.54, -0.888, 5.347], [-3.075, 1.779, 5.351], [-4.615, 4.441, 5.344], [-4.614, 4.442, 7.229], [-6.162, 1.769, 7.236], [-4.618, -0.877, 7.236], [-1.542, -0.889, 7.236], [-1.525, 4.437, 7.242], [-6.152, -3.552, 7.242], [-3.075, 1.783, 7.245], [-4.61, -2.652, 7.855], [-4.629, 2.663, 7.859], [-3.068, 5.322, 7.854], [-1.541, 7.989, 7.862], [-3.081, 0.005, 7.862], [-1.533, 2.667, 7.877], [-6.151, 0.002, 7.886], [-4.601, -2.642, 9.743], [-4.651, 2.663, 9.745], [-3.056, 5.311, 9.741], [-1.552, 7.992, 9.77], [-3.084, 0.006, 9.771], [-6.151, 0.002, 9.806], [-1.538, 2.658, 9.811], [-4.603, 4.443, 10.38], [-1.551, -0.91, 10.395], [-3.121, 1.79, 10.41], [-6.114, -3.554, 10.406], [-4.601, -0.902, 10.455], [-6.164, 1.795, 10.463], [-1.547, 4.446, 10.463], [-6.143, -0.049, 12.056], [-3.742, 0.399, 12.307], [-0.793, 3.015, 12.299], [-1.509, 7.121, 12.323], [-5.3, -4.001, 12.487], [-2.249, -1.412, 12.492], [-3.046, 2.638, 12.515], [-4.617, 4.387, 12.576], [-2.216, 4.841, 13.28], [-5.392, 2.145, 13.306], [-4.59, -1.777, 13.305], [-1.494, 0.84, 13.389], [-6.487, -1.123, 13.95], [-6.871, 0.807, 13.959], [-3.448, 1.482, 14.076], [-6.137, -3.09, 14.058], [-3.05, -0.472, 14.079], [-7.279, 2.811, 14.079], [-4.184, 5.506, 14.178], [-3.809, 3.516, 14.186], [-4.975, 0.18, 14.629], [-2.63, 6.812, 14.672], [-1.878, 2.866, 14.674], [-5.745, 4.18, 14.704], [-1.11, 5.064, 15.782], [-4.206, 2.39, 15.847], [-0.346, 1.07, 15.822], [-3.436, -1.596, 15.852], [-6.498, 1.952, 15.809], [-3.403, 4.622, 15.884], [-5.728, -2.034, 15.803], [-2.644, 0.624, 15.83], [-4.964, 0.178, 16.983], [-1.879, 2.844, 17.01], [-5.731, 4.176, 17.032], [-2.649, 6.84, 17.009], [-6.885, 0.831, 17.576], [-3.808, 3.493, 17.615], [-6.113, -3.142, 17.584], [-3.037, -0.477, 17.601], [-6.504, -1.145, 17.576], [-3.419, 1.501, 17.601], [-7.266, 2.837, 17.584], [-4.198, 5.519, 17.617], [-2.263, 4.842, 18.192], [-5.347, 2.165, 18.186], [-1.493, 0.846, 18.188], [-4.583, -1.81, 18.188], [-0.731, 3.064, 19.358], [-3.812, 0.397, 19.361], [-1.5, 7.057, 19.355], [-4.577, 4.395, 19.365], [-6.112, -0.046, 19.356], [-3.029, 2.618, 19.366], [-5.344, -4.043, 19.356], [-2.261, -1.374, 19.367], [-4.577, -1.818, 20.53], [-1.498, 0.842, 20.533], [-5.341, 2.169, 20.525], [-2.265, 4.838, 20.539], [-6.503, -1.153, 21.128], [-3.416, 1.502, 21.125], [-7.266, 2.829, 21.111], [-4.192, 5.512, 21.12], [-6.118, -3.147, 21.115], [-3.037, -0.486, 21.126], [-6.887, 0.831, 21.124], [-3.802, 3.504, 21.119], [-1.88, 2.84, 21.736], [-4.961, 0.176, 21.72], [-2.65, 6.837, 21.731], [-5.728, 4.171, 21.698], [-0.355, 1.055, 22.858], [-3.436, -1.6, 22.879], [-1.117, 5.054, 22.925], [-4.188, 2.396, 22.866], [-5.726, -2.048, 22.885], [-2.641, 0.617, 22.902], [-6.487, 1.945, 22.867], [-3.408, 4.627, 22.878]]}, "structure_relaxed_in_r2scan": {"lattice_angstrom": [[-1.538, 7.993, 0.0], [-6.153, -5.329, 0.0], [-1.086, -2.746, 37.512]], "species": ["Ni", "Ni", "Ni", "Ni", "B", "B", "B", "B", "B", "B", "B", "B", "Ni", "Ni", "Ni", "Ni", "Ni", "Ni", "Ni", "Ni", "Ni", "Ni", "Ni", "Si", "Si", "Si", "Si", "Si", "Si", "Si", "C", "C", "C", "C", "C", "C", "C", "Si", "Si", "Si", "Si", "Si", "Si", "Si", "C", "C", "C", "C", "C", "C", "C", "Si", "Si", "Si", "Si", "Si", "Si", "Si", "C", "C", "C", "C", "C", "C", "C", "Si", "Si", "Si", "Si", "Si", "Si", "Si", "C", "C", "C", "C", "C", "C", "C", "Si", "Si", "Si", "Si", "Si", "Si", "Si", "C", "C", "C", "C", "C", "C", "C", "Si", "Si", "Si", "Si", "Si", "Si", "Si", "C", "C", "C", "C", "C", "C", "C", "Si", "Si", "Si", "Si", "Si", "Si", "Si", "C", "C", "C", "C", "C", "C", "C", "Si", "Si", "Si", "Si", "Si", "Si", "Si", "C", "C", "C", "C", "C", "C", "C", "Si", "Si", "Si", "Si", "Si", "Si", "Si", "Ni", "Ni", "Ni", "Ni", "Ni", "Ni", "Ni", "Ni", "Ni", "Ni", "Ni", "Ni", "B", "B", "B", "B", "B", "B", "B", "B", "Ni", "Ni", "Ni", "Ni", "Ni", "Ni", "Ni", "Ni", "Ni", "Ni", "Ni", "Ni", "Ni", "Ni", "Ni", "Ni", "B", "B", "B", "B", "B", "B", "B", "B", "Ni", "Ni", "Ni", "Ni", "Ni", "Ni", "Ni", "Ni", "Ni", "Ni", "Ni", "Ni", "Ni", "Ni", "Ni", "Ni", "B", "B", "B", "B", "B", "B", "B", "B", "Ni", "Ni", "Ni", "Ni", "Ni", "Ni", "Ni", "Ni", "Ni", "Ni", "Ni", "Ni"], "cartesian_positions_angstrom": [[-3.116, -1.052, -13.482], [-3.865, 2.886, -13.469], [-6.173, -3.764, -13.438], [-6.969, 0.281, -13.427], [-4.633, -2.369, -12.951], [-1.577, 0.235, -12.924], [-2.731, 6.316, -12.932], [-5.019, -0.445, -12.932], [-2.314, 4.291, -12.935], [-1.954, 2.215, -12.893], [-5.792, 3.611, -12.884], [-5.412, 1.541, -12.87], [-4.212, 4.906, -12.346], [-6.555, -1.769, -12.236], [-3.532, 0.919, -12.199], [-7.296, 2.293, -12.109], [-4.767, -3.296, -11.128], [-1.364, 1.196, -11.102], [-2.658, 3.326, -11.132], [-4.963, 2.636, -11.09], [-5.766, 0.242, -11.092], [-2.19, 5.71, -11.007], [-3.004, -1.145, -10.938], [-4.348, 4.608, -9.943], [-3.254, 1.537, -9.896], [-4.822, -1.238, -9.712], [-6.539, 1.814, -9.76], [-1.15, 4.253, -9.706], [-1.319, -0.606, -9.664], [-6.264, -3.283, -9.566], [-4.567, 4.47, -7.979], [-3.118, 1.715, -7.963], [-6.206, 1.779, -7.877], [-4.631, -0.931, -7.848], [-1.516, 4.428, -7.844], [-1.523, -0.849, -7.819], [-6.155, -3.561, -7.751], [-4.625, 2.67, -7.343], [-3.055, 5.339, -7.273], [-3.098, -0.022, -7.249], [-1.571, 2.648, -7.23], [-4.584, -2.683, -7.221], [-6.152, -0.009, -7.222], [-6.157, -5.327, -7.163], [-4.601, -2.674, -5.333], [-6.15, -0.0, -5.334], [-3.085, -0.0, -5.35], [-4.618, 2.668, -5.4], [-0.0, -0.003, -5.3], [-1.56, 2.657, -5.339], [-3.076, 5.332, -5.362], [-6.156, -3.552, -4.714], [-1.545, 4.442, -4.723], [-4.612, -0.892, -4.716], [-6.146, 1.778, -4.719], [-1.546, -0.891, -4.716], [-3.093, 1.775, -4.726], [-4.607, 4.434, -4.726], [-6.153, -3.553, -2.831], [-1.538, 4.441, -2.831], [-4.615, -0.888, -2.831], [-6.153, 1.776, -2.831], [-1.538, -0.888, -2.831], [-3.077, 1.776, -2.831], [-4.615, 4.441, -2.831], [-1.538, 0.888, -2.204], [-3.077, 3.553, -2.204], [-6.153, -1.776, -2.204], [-1.538, 6.217, -2.204], [-3.077, -1.776, -2.204], [-4.615, 0.888, -2.204], [-6.153, 3.553, -2.204], [-1.538, 0.888, -0.317], [-3.077, 3.553, -0.317], [-6.153, -1.776, -0.317], [-1.538, 6.217, -0.317], [-3.077, -1.776, -0.317], [-4.615, 0.888, -0.317], [-6.153, 3.553, -0.317], [-4.615, -2.664, 0.314], [-6.153, 0.0, 0.314], [-3.077, 0.0, 0.314], [-4.615, 2.664, 0.314], [0.0, 0.0, 0.314], [-1.538, 2.664, 0.314], [-3.077, 5.329, 0.314], [-4.615, -2.664, 2.206], [-6.153, 0.0, 2.206], [-3.077, 0.0, 2.206], [-4.615, 2.664, 2.206], [0.0, 0.0, 2.206], [-1.538, 2.664, 2.206], [-3.077, 5.329, 2.206], [-1.538, 0.888, 2.831], [-3.077, 3.553, 2.831], [-6.153, -1.776, 2.831], [-1.538, 6.217, 2.831], [-3.077, -1.776, 2.831], [-4.615, 0.888, 2.831], [-6.153, 3.553, 2.831], [-1.54, 0.89, 4.719], [-3.075, 3.555, 4.72], [-6.153, -1.775, 4.718], [-1.542, 6.217, 4.72], [-3.081, -1.774, 4.718], [-4.616, 0.893, 4.718], [-6.156, 3.551, 4.719], [-6.155, -3.551, 5.347], [-1.534, 4.441, 5.351], [-4.619, -0.88, 5.347], [-6.158, 1.773, 5.348], [-1.544, -0.887, 5.347], [-3.076, 1.78, 5.35], [-4.617, 4.442, 5.345], [-4.618, 4.442, 7.224], [-6.163, 1.769, 7.237], [-4.623, -0.871, 7.236], [-1.548, -0.888, 7.235], [-1.53, 4.441, 7.245], [-6.155, -3.549, 7.235], [-3.078, 1.786, 7.242], [-4.612, -2.649, 7.855], [-4.631, 2.666, 7.864], [-3.075, 5.322, 7.865], [-1.544, 7.992, 7.862], [-3.085, 0.008, 7.868], [-1.534, 2.669, 7.879], [-6.156, 0.004, 7.898], [-4.607, -2.637, 9.725], [-4.648, 2.665, 9.74], [-3.07, 5.314, 9.741], [-1.553, 8.003, 9.75], [-3.078, 0.009, 9.774], [-6.157, 0.007, 9.821], [-1.54, 2.664, 9.802], [-4.624, 4.447, 10.395], [-1.538, -0.906, 10.398], [-3.119, 1.797, 10.404], [-6.113, -3.546, 10.404], [-4.597, -0.906, 10.449], [-6.171, 1.814, 10.468], [-1.567, 4.445, 10.476], [-6.124, -0.052, 12.067], [-3.742, 0.393, 12.331], [-0.77, 3.027, 12.343], [-1.496, 7.092, 12.358], [-5.308, -4.014, 12.474], [-2.247, -1.401, 12.482], [-3.03, 2.62, 12.512], [-4.606, 4.375, 12.572], [-2.207, 4.834, 13.25], [-5.39, 2.143, 13.294], [-4.578, -1.79, 13.291], [-1.488, 0.831, 13.393], [-6.48, -1.127, 13.99], [-6.865, 0.806, 13.998], [-3.438, 1.476, 14.097], [-6.129, -3.121, 14.088], [-3.039, -0.502, 14.111], [-7.272, 2.812, 14.107], [-4.176, 5.501, 14.176], [-3.796, 3.53, 14.193], [-4.966, 0.175, 14.632], [-2.627, 6.801, 14.68], [-1.884, 2.856, 14.674], [-5.75, 4.174, 14.697], [-1.101, 5.056, 15.779], [-4.205, 2.389, 15.837], [-0.345, 1.059, 15.831], [-3.435, -1.606, 15.852], [-6.495, 1.946, 15.812], [-3.391, 4.624, 15.885], [-5.728, -2.037, 15.803], [-2.647, 0.621, 15.821], [-4.959, 0.174, 16.99], [-1.878, 2.838, 17.005], [-5.725, 4.173, 17.021], [-2.647, 6.838, 17.014], [-6.882, 0.83, 17.579], [-3.804, 3.491, 17.608], [-6.112, -3.145, 17.584], [-3.032, -0.481, 17.597], [-6.499, -1.156, 17.583], [-3.416, 1.502, 17.6], [-7.264, 2.839, 17.592], [-4.192, 5.512, 17.62], [-2.26, 4.835, 18.18], [-5.349, 2.165, 18.172], [-1.494, 0.845, 18.179], [-4.577, -1.816, 18.18], [-0.733, 3.062, 19.355], [-3.807, 0.393, 19.346], [-1.5, 7.052, 19.348], [-4.579, 4.39, 19.357], [-6.109, -0.044, 19.344], [-3.027, 2.62, 19.355], [-5.343, -4.039, 19.348], [-2.257, -1.374, 19.358], [-4.575, -1.819, 20.524], [-1.494, 0.842, 20.523], [-5.346, 2.169, 20.51], [-2.263, 4.838, 20.531], [-6.501, -1.156, 21.114], [-3.418, 1.508, 21.106], [-7.261, 2.831, 21.096], [-4.192, 5.512, 21.1], [-6.113, -3.144, 21.104], [-3.035, -0.486, 21.109], [-6.882, 0.836, 21.111], [-3.802, 3.496, 21.103], [-1.884, 2.838, 21.72], [-4.959, 0.179, 21.697], [-2.651, 6.837, 21.716], [-5.727, 4.169, 21.69], [-0.354, 1.061, 22.839], [-3.431, -1.603, 22.856], [-1.116, 5.06, 22.902], [-4.183, 2.401, 22.851], [-5.73, -2.043, 22.868], [-2.646, 0.615, 22.874], [-6.49, 1.951, 22.85], [-3.407, 4.626, 22.856]]}}, {"contact_face": "(112)", "contact_strains_percent": [1.2, -0.0], "area_angstrom2": 57.4, "formula": "C56B24Ni51Si62", "electron_barrier_eV": 1.22, "hole_barrier_eV": 1.69, "interface_energy_J_per_m2": 1.84, "rough_electron_barrier_at_the_opposite_face_eV": 1.32, "k_mesh": [4, 4, 1], "largest_force_eV_per_angstrom": 0.108, "relaxation_settled": true, "thickest_mixed_layer_angstrom": 0.1, "contact_atoms": 75, "contact_atoms_over_3.6_angstrom_from_the_semiconductors": 46, "structure_from_the_learned_potential": {"lattice_angstrom": [[-1.538, 7.993, 0.0], [-6.153, -5.329, 0.0], [2.132, -1.789, 33.318]], "species": ["Ni", "B", "B", "Ni", "B", "Ni", "B", "Ni", "Ni", "Ni", "Ni", "Ni", "B", "B", "B", "B", "Ni", "Ni", "Ni", "Ni", "Ni", "Ni", "Ni", "Si", "Ni", "Si", "Si", "Si", "Si", "Si", "C", "C", "C", "C", "C", "C", "C", "Si", "Si", "Si", "Si", "Si", "Si", "Si", "C", "C", "C", "C", "C", "C", "C", "Si", "Si", "Si", "Si", "Si", "Si", "Si", "C", "C", "C", "C", "C", "C", "C", "Si", "Si", "Si", "Si", "Si", "Si", "Si", "C", "C", "C", "C", "C", "C", "C", "Si", "Si", "Si", "Si", "Si", "Si", "Si", "C", "C", "C", "C", "C", "C", "C", "Si", "Si", "Si", "Si", "Si", "Si", "Si", "C", "C", "C", "C", "C", "C", "C", "Si", "Si", "Si", "Si", "Si", "Si", "Si", "C", "C", "C", "C", "C", "C", "C", "Si", "Si", "Si", "Si", "Si", "Si", "Si", "C", "C", "C", "C", "C", "C", "C", "Si", "Si", "Si", "Si", "Si", "Si", "Si", "Ni", "Ni", "Ni", "Ni", "Ni", "Ni", "B", "Ni", "B", "B", "B", "Ni", "Ni", "Ni", "Ni", "B", "Ni", "B", "Ni", "B", "Ni", "Ni", "B", "Ni", "Ni", "Ni", "Ni", "B", "B", "Ni", "Ni", "Ni", "Ni", "B", "B", "Ni", "Ni", "Ni", "Ni", "B", "B", "Ni", "Ni", "Ni", "Ni", "B", "B", "Ni", "Ni", "Ni", "Ni"], "cartesian_positions_angstrom": [[-3.075, -1.638, -13.544], [-5.031, -2.536, -13.458], [-4.218, 2.803, -13.471], [-3.078, 4.581, -13.485], [-1.936, 0.163, -13.474], [-6.195, 1.879, -13.496], [-1.184, 5.466, -13.394], [-6.223, -4.299, -13.438], [-3.83, 0.797, -13.022], [-0.834, 3.49, -12.553], [-2.274, 6.911, -12.272], [-5.39, 4.102, -12.275], [-5.034, 2.062, -11.906], [-5.739, -3.238, -11.858], [-2.738, -0.551, -11.819], [-2.037, 4.896, -11.751], [-4.579, -1.526, -11.682], [-3.244, 3.123, -11.543], [-6.31, 0.412, -11.462], [-1.572, 1.211, -11.278], [-3.804, 5.568, -11.108], [-6.983, 3.013, -10.846], [-3.983, 0.681, -10.712], [-1.351, -0.693, -9.96], [-1.471, 4.103, -9.886], [-4.806, 4.027, -9.848], [-6.3, -3.18, -9.694], [-5.28, -0.9, -9.667], [-5.783, 1.687, -9.607], [-2.831, 2.171, -9.577], [-1.523, -0.858, -8.01], [-4.658, 4.411, -7.928], [-4.665, -0.892, -7.861], [-1.534, 4.424, -7.862], [-6.165, -3.537, -7.834], [-6.12, 1.742, -7.776], [-3.044, 1.819, -7.769], [-3.08, 5.321, -7.38], [-3.086, 0.001, -7.317], [-7.685, 2.667, -7.276], [-4.617, -2.667, -7.247], [-6.195, -0.024, -7.178], [-4.606, 2.675, -7.178], [-1.519, 2.705, -7.153], [-4.611, -2.67, -5.352], [-6.158, -0.006, -5.306], [-3.079, -0.009, -5.391], [-4.612, 2.671, -5.31], [-0.006, -0.004, -5.369], [-1.53, 2.668, -5.291], [-3.086, 5.336, -5.411], [-6.148, -3.558, -4.714], [-1.554, 4.451, -4.716], [-4.611, -0.893, -4.723], [-6.158, 1.777, -4.713], [-1.545, -0.894, -4.744], [-3.072, 1.766, -4.716], [-4.607, 4.453, -4.722], [-6.153, -3.553, -2.831], [-1.538, 4.441, -2.831], [-4.615, -0.888, -2.831], [-6.153, 1.776, -2.831], [-1.538, -0.888, -2.831], [-3.077, 1.776, -2.831], [-4.615, 4.441, -2.831], [-1.538, 0.888, -2.204], [-3.077, 3.553, -2.204], [-6.153, -1.776, -2.204], [-1.538, 6.217, -2.204], [-3.077, -1.776, -2.204], [-4.615, 0.888, -2.204], [-6.153, 3.553, -2.204], [-1.538, 0.888, -0.317], [-3.077, 3.553, -0.317], [-6.153, -1.776, -0.317], [-1.538, 6.217, -0.317], [-3.077, -1.776, -0.317], [-4.615, 0.888, -0.317], [-6.153, 3.553, -0.317], [-4.615, -2.664, 0.314], [-6.153, 0.0, 0.314], [-3.077, 0.0, 0.314], [-4.615, 2.664, 0.314], [0.0, 0.0, 0.314], [-1.538, 2.664, 0.314], [-3.077, 5.329, 0.314], [-4.615, -2.664, 2.206], [-6.153, 0.0, 2.206], [-3.077, 0.0, 2.206], [-4.615, 2.664, 2.206], [0.0, 0.0, 2.206], [-1.538, 2.664, 2.206], [-3.077, 5.329, 2.206], [-1.538, 0.888, 2.831], [-3.077, 3.553, 2.831], [-6.153, -1.776, 2.831], [-1.538, 6.217, 2.831], [-3.077, -1.776, 2.831], [-4.615, 0.888, 2.831], [-6.153, 3.553, 2.831], [-1.54, 0.889, 4.719], [-3.074, 3.554, 4.718], [-6.152, -1.78, 4.722], [-1.535, 6.218, 4.724], [-3.074, -1.774, 4.722], [-4.62, 0.892, 4.723], [-6.155, 3.552, 4.726], [-6.158, -3.557, 5.352], [-1.535, 4.44, 5.347], [-4.615, -0.886, 5.342], [-6.157, 1.78, 5.362], [-1.533, -0.885, 5.345], [-3.08, 1.778, 5.34], [-4.612, 4.44, 5.342], [-4.611, -0.883, 7.231], [-4.609, 4.442, 7.23], [-3.083, 1.777, 7.226], [-1.528, -0.88, 7.236], [-1.532, 4.44, 7.238], [-6.166, -3.559, 7.25], [-6.159, 1.783, 7.272], [-4.615, -2.665, 7.833], [-3.065, 0.005, 7.851], [-3.07, 5.34, 7.852], [-6.149, -0.004, 7.874], [-1.56, 2.662, 7.863], [-4.604, 2.67, 7.875], [-0.011, 0.003, 7.912], [-4.616, -2.677, 9.712], [-6.145, -0.006, 9.747], [-3.05, -0.001, 9.742], [-3.074, 5.337, 9.736], [-1.594, 2.648, 9.774], [-4.586, 2.678, 9.793], [-0.022, -0.003, 9.859], [-4.533, -0.934, 10.366], [-4.607, 4.465, 10.389], [-6.165, -3.461, 10.372], [-1.589, 4.41, 10.39], [-6.124, 1.812, 10.406], [-3.104, 1.721, 10.505], [-1.595, -0.93, 10.524], [-6.132, -0.109, 11.738], [-6.181, -4.924, 12.008], [-3.107, -2.156, 12.201], [-3.718, 0.32, 12.496], [-0.675, 2.916, 12.539], [-5.435, 2.094, 12.66], [-4.958, -1.467, 12.722], [-2.283, 4.759, 12.668], [-1.814, 1.113, 12.696], [-4.308, 3.959, 12.705], [-7.282, 1.163, 12.857], [-1.533, -0.867, 13.209], [-4.701, -3.515, 13.266], [-3.072, 2.516, 13.403], [-6.158, -0.192, 14.008], [-2.7, 0.536, 14.353], [-3.865, -1.226, 14.455], [-4.998, 3.19, 14.379], [-0.802, 1.394, 14.434], [-5.813, -2.18, 14.442], [-3.876, 4.932, 14.475], [-6.947, 2.289, 14.525], [-1.951, 5.799, 14.491], [-1.647, 3.734, 15.03], [-4.556, 1.246, 14.982], [-1.629, -0.87, 15.63], [-4.687, -3.542, 15.674], [-2.763, 5.104, 16.238], [-5.841, 2.443, 16.264], [-2.374, 1.54, 16.232], [-5.456, -1.133, 16.249], [-7.006, 0.657, 16.264], [-3.942, 3.346, 16.254], [-3.544, -0.207, 16.247], [-6.627, -2.888, 16.248], [-6.248, -4.896, 16.864], [-3.157, -2.222, 16.888], [-1.662, 3.738, 17.426], [-4.737, 1.069, 17.395], [-1.284, 1.726, 18.046], [-4.366, -0.947, 18.034], [-2.432, 6.183, 18.026], [-5.518, 3.482, 18.068], [-5.526, -2.696, 18.055], [-2.449, -0.027, 18.042], [-3.613, 4.389, 18.051], [-6.686, 1.736, 18.059], [-6.285, -0.269, 18.636], [-3.215, 2.385, 18.633], [-0.115, 0.428, 19.262], [-3.331, -2.36, 19.294]]}, "structure_relaxed_in_r2scan": {"lattice_angstrom": [[-1.538, 7.993, 0.0], [-6.153, -5.329, 0.0], [2.141, -1.798, 33.29]], "species": ["Ni", "B", "B", "Ni", "B", "Ni", "B", "Ni", "Ni", "Ni", "Ni", "Ni", "B", "B", "B", "B", "Ni", "Ni", "Ni", "Ni", "Ni", "Ni", "Ni", "Si", "Ni", "Si", "Si", "Si", "Si", "Si", "C", "C", "C", "C", "C", "C", "C", "Si", "Si", "Si", "Si", "Si", "Si", "Si", "C", "C", "C", "C", "C", "C", "C", "Si", "Si", "Si", "Si", "Si", "Si", "Si", "C", "C", "C", "C", "C", "C", "C", "Si", "Si", "Si", "Si", "Si", "Si", "Si", "C", "C", "C", "C", "C", "C", "C", "Si", "Si", "Si", "Si", "Si", "Si", "Si", "C", "C", "C", "C", "C", "C", "C", "Si", "Si", "Si", "Si", "Si", "Si", "Si", "C", "C", "C", "C", "C", "C", "C", "Si", "Si", "Si", "Si", "Si", "Si", "Si", "C", "C", "C", "C", "C", "C", "C", "Si", "Si", "Si", "Si", "Si", "Si", "Si", "C", "C", "C", "C", "C", "C", "C", "Si", "Si", "Si", "Si", "Si", "Si", "Si", "Ni", "Ni", "Ni", "Ni", "Ni", "Ni", "B", "Ni", "B", "B", "B", "Ni", "Ni", "Ni", "Ni", "B", "Ni", "B", "Ni", "B", "Ni", "Ni", "B", "Ni", "Ni", "Ni", "Ni", "B", "B", "Ni", "Ni", "Ni", "Ni", "B", "B", "Ni", "Ni", "Ni", "Ni", "B", "B", "Ni", "Ni", "Ni", "Ni", "B", "B", "Ni", "Ni", "Ni", "Ni"], "cartesian_positions_angstrom": [[-3.097, -1.622, -13.534], [-5.038, -2.524, -13.453], [-4.213, 2.831, -13.491], [-3.083, 4.603, -13.458], [-1.943, 0.173, -13.458], [-6.203, 1.889, -13.459], [-1.185, 5.477, -13.402], [-6.228, -4.285, -13.412], [-3.838, 0.835, -13.005], [-0.835, 3.512, -12.544], [-2.286, 6.908, -12.241], [-5.389, 4.115, -12.328], [-5.033, 2.087, -11.896], [-5.748, -3.216, -11.849], [-2.744, -0.546, -11.807], [-2.044, 4.902, -11.725], [-4.568, -1.554, -11.624], [-3.273, 3.15, -11.486], [-6.309, 0.416, -11.457], [-1.562, 1.205, -11.256], [-3.818, 5.571, -11.101], [-6.944, 3.024, -10.856], [-3.99, 0.679, -10.699], [-1.358, -0.684, -9.953], [-1.438, 4.08, -9.886], [-4.863, 4.043, -9.863], [-6.293, -3.214, -9.67], [-5.284, -0.893, -9.653], [-5.78, 1.692, -9.595], [-2.83, 2.154, -9.572], [-1.52, -0.858, -8.018], [-4.664, 4.407, -7.942], [-4.662, -0.892, -7.857], [-1.528, 4.416, -7.875], [-6.167, -3.541, -7.819], [-6.119, 1.739, -7.777], [-3.041, 1.821, -7.767], [-3.081, 5.319, -7.392], [-3.08, 0.002, -7.317], [-7.685, 2.662, -7.272], [-4.616, -2.669, -7.241], [-6.187, -0.025, -7.176], [-4.605, 2.674, -7.179], [-1.52, 2.7, -7.153], [-4.608, -2.672, -5.346], [-6.157, -0.007, -5.304], [-3.075, -0.009, -5.388], [-4.61, 2.669, -5.31], [-0.004, -0.006, -5.363], [-1.527, 2.667, -5.29], [-3.082, 5.33, -5.416], [-6.146, -3.56, -4.714], [-1.55, 4.448, -4.715], [-4.609, -0.893, -4.723], [-6.158, 1.776, -4.713], [-1.543, -0.897, -4.746], [-3.07, 1.766, -4.717], [-4.605, 4.449, -4.725], [-6.153, -3.553, -2.831], [-1.538, 4.441, -2.831], [-4.615, -0.888, -2.831], [-6.153, 1.776, -2.831], [-1.538, -0.888, -2.831], [-3.077, 1.776, -2.831], [-4.615, 4.441, -2.831], [-1.538, 0.888, -2.204], [-3.077, 3.553, -2.204], [-6.153, -1.776, -2.204], [-1.538, 6.217, -2.204], [-3.077, -1.776, -2.204], [-4.615, 0.888, -2.204], [-6.153, 3.553, -2.204], [-1.538, 0.888, -0.317], [-3.077, 3.553, -0.317], [-6.153, -1.776, -0.317], [-1.538, 6.217, -0.317], [-3.077, -1.776, -0.317], [-4.615, 0.888, -0.317], [-6.153, 3.553, -0.317], [-4.615, -2.664, 0.314], [-6.153, 0.0, 0.314], [-3.077, 0.0, 0.314], [-4.615, 2.664, 0.314], [0.0, 0.0, 0.314], [-1.538, 2.664, 0.314], [-3.077, 5.329, 0.314], [-4.615, -2.664, 2.206], [-6.153, 0.0, 2.206], [-3.077, 0.0, 2.206], [-4.615, 2.664, 2.206], [0.0, 0.0, 2.206], [-1.538, 2.664, 2.206], [-3.077, 5.329, 2.206], [-1.538, 0.888, 2.831], [-3.077, 3.553, 2.831], [-6.153, -1.776, 2.831], [-1.538, 6.217, 2.831], [-3.077, -1.776, 2.831], [-4.615, 0.888, 2.831], [-6.153, 3.553, 2.831], [-1.539, 0.886, 4.716], [-3.073, 3.553, 4.715], [-6.15, -1.783, 4.72], [-1.533, 6.215, 4.722], [-3.073, -1.776, 4.721], [-4.619, 0.889, 4.722], [-6.153, 3.55, 4.724], [-6.156, -3.56, 5.351], [-1.532, 4.436, 5.346], [-4.614, -0.889, 5.344], [-6.155, 1.778, 5.364], [-1.53, -0.888, 5.346], [-3.078, 1.776, 5.339], [-4.611, 4.438, 5.344], [-4.611, -0.891, 7.229], [-4.607, 4.437, 7.227], [-3.08, 1.77, 7.219], [-1.524, -0.887, 7.233], [-1.528, 4.433, 7.231], [-6.159, -3.564, 7.245], [-6.154, 1.778, 7.274], [-4.612, -2.672, 7.846], [-3.064, -0.004, 7.848], [-3.065, 5.331, 7.853], [-6.146, -0.013, 7.884], [-1.553, 2.654, 7.863], [-4.596, 2.666, 7.881], [-0.008, -0.0, 7.916], [-4.606, -2.691, 9.719], [-6.137, -0.023, 9.75], [-3.039, -0.017, 9.72], [-3.062, 5.322, 9.731], [-1.586, 2.632, 9.763], [-4.569, 2.671, 9.789], [-0.006, -0.008, 9.853], [-4.508, -0.948, 10.397], [-4.592, 4.455, 10.42], [-6.157, -3.456, 10.392], [-1.588, 4.39, 10.4], [-6.104, 1.808, 10.402], [-3.097, 1.695, 10.49], [-1.591, -0.944, 10.505], [-6.126, -0.09, 11.726], [-6.242, -4.965, 11.975], [-3.134, -2.091, 12.196], [-3.737, 0.356, 12.518], [-0.691, 2.936, 12.552], [-5.466, 2.114, 12.644], [-4.983, -1.462, 12.749], [-2.284, 4.78, 12.655], [-1.844, 1.124, 12.706], [-4.32, 3.997, 12.671], [-7.298, 1.16, 12.889], [-1.546, -0.855, 13.269], [-4.714, -3.513, 13.245], [-3.094, 2.554, 13.417], [-6.156, -0.198, 14.001], [-2.709, 0.532, 14.383], [-3.871, -1.222, 14.458], [-5.017, 3.192, 14.379], [-0.816, 1.397, 14.424], [-5.818, -2.183, 14.458], [-3.896, 4.931, 14.46], [-6.948, 2.298, 14.523], [-1.968, 5.81, 14.495], [-1.662, 3.741, 15.022], [-4.57, 1.249, 14.98], [-1.632, -0.87, 15.651], [-4.694, -3.532, 15.645], [-2.774, 5.107, 16.243], [-5.849, 2.451, 16.259], [-2.378, 1.557, 16.224], [-5.454, -1.126, 16.253], [-7.014, 0.663, 16.246], [-3.953, 3.354, 16.238], [-3.543, -0.191, 16.229], [-6.627, -2.882, 16.243], [-6.246, -4.89, 16.86], [-3.165, -2.221, 16.883], [-1.652, 3.756, 17.413], [-4.754, 1.073, 17.393], [-1.273, 1.741, 18.032], [-4.364, -0.944, 18.04], [-2.428, 6.191, 18.02], [-5.51, 3.497, 18.062], [-5.517, -2.696, 18.051], [-2.457, -0.022, 18.024], [-3.598, 4.403, 18.013], [-6.681, 1.742, 18.049], [-6.285, -0.27, 18.642], [-3.212, 2.392, 18.586], [-0.106, 0.438, 19.258], [-3.304, -2.346, 19.295]]}}], "notes_on_the_results": {"notes": ["the search could add or remove atoms at the chemical potentials given, as if from a reservoir, and the interface energy includes what that gained; had the two crystals been their only source, with pure elements left over, the same cells would give 2.20 J/m², or less if those elements reacted in turn"]}, "run_times": ["structure search with the learned potential PET-MAD, 3 runs (193 to 242 atoms): 791 to 1,511 s each on 16 vCPUs (AMD EPYC, Intel Xeon).", "r²SCAN relaxation in our DFT code, 2 runs (193 to 222 atoms): 172 to 239 s each on 16 vCPUs (Intel Xeon).", "r²SCAN single point in our DFT code (222 atoms): 5,416 s on 16 vCPUs (Intel Xeon).", "r²SCAN single point in our DFT code (193 atoms): 142 s on 16 vCPUs (AMD EPYC)."]}